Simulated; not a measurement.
{"formula": "NaLiPbCl4", "space_group": "Imma", "property": "spin–orbit splittings at the band edges", "method": {"name": "r²SCAN with spin–orbit coupling", "program": "dft", "known_error": "In our tests on 11 semiconductors with no atom heavier than tellurium, r²SCAN's split-off energies were typically 5% under the measured ones (in Carrier and Wei, arXiv:cond-mat/0403409), while its gaps are usually too narrow, and its spin splittings have had only one test against measurement (Sakano et al., arXiv:1205.3005)."}, "notes": ["The bands, and so the gap, were made self-consistent with spin–orbit coupling, with no atom moved.", "The crystal has an inversion, which with time reversal keeps every level twofold, so no band's spins are split.", "Coordinates of k are in the reciprocal axes of the conventional cell.", "The remaining notes are on the crystal's structure and ground state.", "Without spin–orbit coupling, the gap in r²SCAN+rVV10 of a halide of Tl or Pb is typically about 10% too narrow.", "With spin–orbit coupling a gap in r²SCAN+rVV10 is usually too narrow, so it needn't be nearer the real one than the gap without."], "values": {"r²SCAN_gap_without_the_coupling_eV": 3.97, "r²SCAN_gap_with_the_coupling_eV": 3.51, "valence_top_at": "zone-boundary point k = (0, 0, 1)", "conduction_bottom_at": "Γ", "valence_spin_splitting_meV": 0, "valence_spin_splitting_coefficient_α_eV_Å": 0, "conduction_spin_splitting_meV": 0, "conduction_spin_splitting_coefficient_α_eV_Å": 0}, "structure": {"cell": {"a": 7.827, "b": 8.139, "c": 11.246}, "sites": [["Na", "4c", 0.25, 0.25, 0.25], ["Li", "4e", 0, 0.25, 0.6389], ["Pb", "4a", 0, 0, 0], ["Cl", "8h", 0, 0.0055, 0.2543], ["Cl", "8i", 0.238, 0.25, 0.4983]], "relaxed_in": "r²SCAN+rVV10", "starting_structure": "a calculated one from the Alexandria database"}, "ground_state": {"method": "r²SCAN+rVV10", "program": "dft", "energy_above_hull_meV_per_atom": 60, "magnetic_order": "none"}, "notes_on_the_results": {"notes": ["Without the coupling, neither edge is a threefold level that lies clear of the other bands, so no split-off energy is given."]}, "run_times": {"this_property": ["r²SCAN single point, 2 runs (14 atoms): 8 s (3×3×3 k-mesh) and 13 s (5×5×5 k-mesh) on 4 vCPUs (Intel Xeon).", "r²SCAN single point with band energies (14 atoms, 3×3×3 k-mesh, bands at 54 k-points): 6 s on 16 vCPUs (Intel Xeon).", "r²SCAN single point with band energies (14 atoms, 3×3×3 k-mesh, bands at 8 k-points): 13 s on 4 vCPUs (Intel Xeon).", "r²SCAN+SOC single point with band energies (14 atoms, 3×3×3 k-mesh, with a search for the band edges over many further k-points): 14 s on 16 vCPUs (Intel Xeon).", "Together these used 7.6 vCPU-minutes."]}}